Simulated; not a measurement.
{"formula": "Mg5TeSe4", "space_group": "I-4m2", "property": "vacancy", "of": {"defect": "Mg vacancy", "site": ["Mg", "4e", 0, 0, 0.1925], "charge": 0}, "method": {"name": "r²SCAN+rVV10 supercell, relaxed in a fixed cell", "program": "dft", "known_error": "In 25 pure metals the vacancy's energy was 0.3 eV from the measured one on average and up to 1.1 eV off, and five vacancies other than O's in compounds with a gap were 0.2 to 1.1 eV too low; no alloy or metallic compound was checked, and of magnetic compounds only two oxides, whose O vacancies were 0.3 and 0.9 eV too high."}, "notes": ["It is in a supercell of 90 atoms that repeats every 12.8 Å.", "In the compound the chemical potential of Mg is at most its element's, and wherever it is lower, the vacancy costs less by as much.", "Only the neutral defect was calculated, though in a crystal with a gap a charged one may cost less.", "An element's sites are numbered in the order in which the structure lists them.", "The values leave out spin–orbit coupling.", "The remaining notes are on the crystal's structure and ground state.", "The gap in r²SCAN+rVV10 is typically 20 to 30% too narrow, by our tests."], "values": {"formation_energy_with_its_atom_put_in_its_element_eV": 4.39, "element_as": "hcp Mg (space group P6_3/mmc)", "change_of_net_moment_muB": 0.0}, "structure": {"cell": {"a": 4.274, "c": 29.988}, "sites": [["Mg", "2a", 0, 0, 0], ["Mg", "4e", 0, 0, 0.1925], ["Mg", "4e", 0, 0, 0.4041], ["Te", "2c", 0, 0.5, 0.25], ["Se", "4f", 0, 0.5, 0.048], ["Se", "4f", 0, 0.5, 0.6441]], "relaxed_in": "r²SCAN+rVV10", "starting_structure": "a calculated one, made by putting other elements into a structure from the Materials Project or the Crystallography Open Database and relaxing it with the learned potential PET-OMat"}, "ground_state": {"method": "r²SCAN+rVV10", "program": "dft", "energy_above_hull_meV_per_atom": 30, "magnetic_order": "none"}, "notes_on_the_results": {"notes": ["Of the sites that DFT relaxed, the cheapest is Mg2. With no atom moved, it would take 4.95 eV in a run without spin, and perhaps far less with spin.", "Relaxing moves the nearest atoms: 2 Se by 0.10 Å inwards; 2 Te by 0.51 Å inwards. The only distance that shortens by 0.4 Å or more, to under 3.6 Å, is Te–Te, from 4.27 to 2.83 Å.", "The crystal's gap in r²SCAN+rVV10 is 2.49 eV, and the vacancy leaves 2.0 empty states in it, about 1.0 eV above the valence band.", "A learned potential (PET-OMat) gave DFT its first guesses, and found no other low minimum by pushing the atoms around this vacancy. From the undistorted crystal, DFT reached the same energy. Six further starting structures for DFT, on two of the sites, had a new bond between two of the vacancy's anions. Those gave no clearly lower form. Also relaxed: Mg2 from a starting structure with bonded anions, 0.73 eV higher (its largest move is Te's 1.27 Å, its shortest new contact is Se–Te at 2.66 Å and its highest filled level lies about 0.4 eV above the valence band); Mg3 from its first guess, 0.96 eV higher (its largest move is Mg's 0.12 Å); Mg1 from its first guess, 1.03 eV higher (its largest move is Mg's 0.11 Å); Mg3 from a starting structure with bonded anions, 1.46 eV higher; Mg1 from a pushed guess, 1.59 eV higher; Mg3 from a pushed guess, 1.61 eV higher; Mg3 from a starting structure with bonded anions, 1.78 eV higher; Mg3 from a starting structure with bonded anions, 1.84 eV higher."]}, "run_times": {"this_property": ["The learned potential PET-OMat, relaxations of a supercell with a vacancy (89 atoms, 3 defect positions): 52 s on 16 vCPUs (AMD EPYC).", "r²SCAN+rVV10 relaxation in a fixed cell, 17 runs (4 k-points): from 22 s (89 atoms, 4 steps) to 5.2 min (89 atoms, spin-polarised, 8 steps) on 16 vCPUs, summing to 26 min.", "r²SCAN+rVV10 single point, 30 runs (89 atoms): from 22 s (4 k-points) to 2.0 min (4 k-points, spin-polarised) on 16 vCPUs (AMD EPYC), summing to 33 min.", "r²SCAN+rVV10 single point, 2 runs (10 atoms): 10 s (36 k-points) and 13 s (81 k-points) on 4 vCPUs (AMD EPYC).", "Together these used 16 vCPU-hours.", "Its runs, timed or not, include those on the perfect crystal, but not any shared ones behind its element's energy."]}}